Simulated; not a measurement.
{"formula": "Cu3SeS", "space_group": "P6_3mc", "property": "plasma frequency and Fermi velocity", "method": {"name": "r²SCAN", "program": "The DFT code and BoltzTraP2 26.3.1", "known_error": "In our tests on 28 metals, its plasma frequencies missed the measured ones by 13% in the median and were mostly too high, most of all in the magnets Fe and FeSn, at 1.7 and 2.6 times the measured."}, "notes": ["BoltzTraP2 interpolated the bands from 1664 irreducible k-points. The sums over the Fermi surface are at 300 K, without spin–orbit coupling. The plasma frequency is Drude's, unscreened. All electrons are taken to have one mean free path λ, which isn't calculated. Correlations that make electrons heavier are left out."], "values": {"plasma_frequency_eV": 3.39, "rms_fermi_velocity_1e5_m_per_s": 3.6, "resistivity_times_mean_free_path_1e-16_ohm_m2": 15.9, "lowest_plasma_frequency_eV": 3.13, "highest_plasma_frequency_eV": 3.51, "resistivity_times_mean_free_path_along_best_axis_1e-16_ohm_m2": 14.6, "resistivity_times_mean_free_path_along_worst_axis_1e-16_ohm_m2": 19.5}, "structure": {"cell": {"a": 3.84, "c": 13.228}, "sites": [["Cu", "2a", 0, 0, 0], ["Cu", "2b", "1/3", "2/3", 0.1253], ["Cu", "2b", "1/3", "2/3", 0.7864], ["Se", "2a", 0, 0, 0.2068], ["S", "2b", "1/3", "2/3", 0.9543]], "relaxed_in": "r²SCAN", "starting_structure": "a calculated one from the Alexandria database"}, "ground_state": {"method": "r²SCAN", "program": "dft", "energy_above_hull_meV_per_atom": 51, "magnetic_order": "none"}, "notes_on_the_results": {"notes": ["The plasma frequency is 3.51 eV in the ab plane and 3.13 along c, with a root mean square of 3.39. On their own k-mesh, these sums have 0.57 states per eV and atom at the Fermi level.", "The resistivity times λ is 14.6 × 10⁻¹⁶ Ω m² in the ab plane and 19.5 along c, with a harmonic mean of 15.9."]}, "run_times": {"this_property": ["r²SCAN single point with band energies, 2 runs (10 atoms, 300 k-points): 27 s (bands at 57 k-points) and 35 s (bands at 99 k-points) on 4 vCPUs (AMD EPYC).", "r²SCAN single point with band energies, 8 runs (10 atoms, 300 k-points): from 18 s (bands at 244 k-points) to 47 s (bands at 832 k-points) on 16 vCPUs (AMD EPYC), summing to 4.2 min.", "BoltzTraP2, band interpolation and Boltzmann transport, 5 runs (10 atoms): from 4 s (10 bands, 57 irreducible k-points) to 34 s (10 bands, 1,664 irreducible k-points) on 4 vCPUs (AMD EPYC), summing to 56 s.", "Together these used 75 vCPU-minutes."]}}